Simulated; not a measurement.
{"formula": "RuIn3", "space_group": "P4_2/mnm", "property": "relaxed structure and ground state", "method": {"name": "LDA", "program": "dft", "in_general": "The crystal is relaxed with density functional theory in a plane-wave PAW code, using LDA, the local density approximation, with spin. DFT starts from a learned potential's guess (PET-MAD or PET-OMat) where that lies near the starting structure, and from the starting structure too where the guess goes far. A few collinear magnetic orders are tried wherever a moment survives, and the relaxation keeps the starting symmetry unless such an order lowers it. All this is at 0 K, for perfectly ordered crystals, without zero-point energy, spin–orbit coupling, a Hubbard U or long-range dispersion forces.", "caveats": ["Its PAW files were made for PBE, and in tests two programs' LDA formation energies typically differed by 0.01 eV per atom, and by 0.02 in oxides."]}, "values": {"volume_Å3_per_atom": 21.44, "density_g_per_cm3": 8.63, "formation_energy_eV_per_atom": -0.162, "band_gap_eV": 0.16, "least_direct_gap_eV": 0.58, "magnetic_order": "none"}, "structure": {"cell": {"a": 6.915, "c": 7.172}, "sites": [["Ru", "4f", 0.154, 0.154, 0], ["In", "4c", 0, 0.5, 0], ["In", "8j", 0.3437, 0.3437, 0.2629]], "relaxed_in": "LDA", "starting_structure": "a calculated one from the Materials Project", "before_relaxation": {"space_group": "P4_2/mnm", "cell": {"a": 7.029, "c": 7.314}, "sites": [["Ru", "4f", 0.1559, 0.1559, 0], ["In", "4c", 0, 0.5, 0], ["In", "8j", 0.3447, 0.3447, 0.2635]]}}, "notes_on_the_results": {"notes": ["Relaxed RuIn₃: space group P4_2/mnm, 16 atoms in the primitive cell, 21.44 Å³ per atom, 8.63 g/cm³", "Neighbours: Ru has 8 In (2 at 2.62, 2 at 2.65 and 4 at 2.74 Å) and 1 Ru at 3.01 Å. In1 has 2 Ru at 2.62 Å (180° apart) and 8 In (4 at 3.12 and 4 at 3.22 Å). In2 has 3 Ru (1 at 2.65 and 2 at 2.74 Å) and 6 In at 3.06 to 3.40 Å.", "Formation energy: −0.162 eV per atom, from hcp Ru (space group P6_3/mmc) and tetragonal In (space group I4/mmm).", "Magnetism: no moments survive from a start with parallel spins.", "Band gap (LDA): 0.16 eV, indirect, from a point near k = (0.44, 0.43, 0.5) to a point near k = (0, 0, 0.4). The least direct gap is 0.58 eV, at a point near k = (0.4, 0.4, 0). Here k is in the reciprocal axes of the conventional cell."]}, "run_times": {"this_calculation": ["LDA single point, 5 runs (16 atoms): from 5 s (36 k-points, light settings) to 12 s (108 k-points) on 4 vCPUs (AMD EPYC), summing to 47 s.", "LDA relaxation (16 atoms, 54 k-points, 4 steps): 13 s on 4 vCPUs (AMD EPYC).", "LDA single point with band energies (16 atoms, 108 k-points, bands at 60 k-points): 17 s on 16 vCPUs (AMD EPYC).", "LDA single point with band energies, 2 runs (16 atoms, 108 k-points): 8 s (bands at 10 k-points) and 11 s (bands at 20 k-points) on 4 vCPUs (AMD EPYC).", "Together these used 9.8 vCPU-minutes."]}}